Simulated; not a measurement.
{"formula": "CaPdAl3", "space_group": "P2_1/m", "property": "optical response and colour of a metal", "method": {"name": "r²SCAN", "program": "dft", "known_error": "In our tests on 21 metals, its reflectance near 633 nm missed the measured one by 4 percentage points in the median, but by 19 to 28 in copper, TiN and AuAl₂, and in an earlier test by 38 in VN."}, "notes": ["The spectrum is that of independent particles, without local fields or spin–orbit coupling. The free electrons' damping isn't calculated, but taken as 0.1 eV. The transitions between bands are smeared by 0.1 eV, and their lifetimes, which would smooth peaks and dips, are left out.", "A reflectance is a flat surface's at normal incidence, and the colour is that of its mirror reflection in daylight. They and ε are means over polarisations. The film is free-standing and has that mean ε, and the sunlight is AM1.5G. The sphere is far smaller than the wavelength, and a value for a range is a mean over photon energy.", "The lowest plasmon is taken as the first energy at which ε₁ rises through zero with an ε₂ under 2, or under 5 if that zero is sharp. The strongest peak of energy loss can lie far higher. Over 8 eV ε₁ often grazes zero, so the plasmon can be many eV wide, and another zero could have counted. Its energy hasn't been tested against measurement."], "structure": {"cell": {"a": 6.782, "b": 4.178, "c": 7.134, "beta": 107.17}, "sites": [["Ca", "2e", 0.1879, 0.25, 0.1746], ["Pd", "2e", 0.4639, 0.25, 0.736], ["Al", "2e", 0.0835, 0.25, 0.6384], ["Al", "2e", 0.6592, 0.25, 0.4798], ["Al", "2e", 0.6581, 0.25, 0.1008]], "relaxed_in": "r²SCAN", "starting_structure": "a calculated one from the Alexandria database"}, "values": {"unscreened_plasma_energy_of_free_electrons_eV": 4.86, "least_unscreened_plasma_energy_over_polarisations_eV": 3.72, "polarisation_of_plasmon_and_onset": "in the direction in which the crystal conducts best", "lowest_plasmon_eV": 14.29, "interband_onset_eV": null, "reflectance_percent": {"450 nm": 55, "550 nm": 58, "633 nm": 60, "650 nm": 61}, "permittivity_at_633_nm": {"ε1": -7.1, "ε2": 17}, "interband_ε2": {"0.5 eV": 76, "0.75 eV": 48, "1 eV": 36, "1.25 eV": 22, "1.5 eV": 21, "2 eV": 17, "3 eV": 11, "5 eV": 4.9}, "plasmonic_quality_−ε1/ε2_at_633_nm": 0.41, "colour_CIELAB": {"L*": 81, "a*": -2, "b*": 3, "C*": 4}, "sunlight_absorbed_by_an_opaque_piece_percent": 35, "daylight_through_a_10_nm_film_percent": 26, "width_of_hyperbolic_range_eV": 0.0, "absorption_of_a_small_sphere_in_water_um2_per_um3": {"400 to 700 nm": 19, "700 to 1350 nm": 5.1}, "mean_interband_ε2_from_800_to_2500_nm": 37}, "ground_state": {"method": "r²SCAN", "program": "dft", "energy_above_hull_meV_per_atom": 71, "magnetic_order": "none"}, "notes_on_the_results": {"notes": ["The free electrons' plasma energy is 4.86 eV (6.0 along b, 4.6 at 38° from a and 3.7 at 21° from c). The plasmon is given for light polarised in the direction in which the crystal conducts best. With the transitions between bands, the lowest plasmon lies at 14.29 eV, where that polarisation's ε₁ rises through zero and ε₂, with the free electrons' part, is 0.49.", "For light polarised in the direction in which the crystal conducts best, the ε₂ of the transitions between bands is already over 1 at 0.3 eV, the lowest energy that is looked at, so no onset is given. A clear window, in which it stays under 1 just above the plasmon, is looked for only where the plasmon lies under 5 eV.", "At 633 nm, by axis, ε is −12 + 22i at 51° from c, −5.4 + 11i along b and −4.2 + 19i at 34° from a. Depending on the polarisation, the reflectance runs from 56 to 67%, a contrast of 10 points by the unrounded values.", "The absorption of a small sphere of it in water has no strong, clear peak between 0.5 and 5 eV, but rises to 107 μm² per μm³ by 5 eV. The sphere's plasmon needs ε₁ near −3.5 and a small ε₂."]}, "run_times": {"this_property": ["r²SCAN single point with independent-particle optics (10 atoms, 320 k-points, 160-point k-mesh for the optics, 117 bands, k·p interpolation between the k-points): 27 s on 16 vCPUs (Intel Xeon)."]}}